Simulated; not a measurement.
{"formula": "CsMg4BiSb2", "space_group": "P4/mmm", "property": "refractive index and optical absorption", "method": {"name": "r²SCAN with spin–orbit coupling, by independent particles, with the shift that would give HSE06's gap without the coupling, and without excitons, local fields or phonons", "program": "dft", "known_error": "In our tests it missed 15 measured gaps of compounds of Tl, Pb or Bi by 0.4 eV on average, mostly too low, and eight refractive indices were 4% too high."}, "notes": ["Each transition is smeared by 0.1 eV, which limits how well an onset is placed.", "The remaining notes are on the crystal's structure and ground state.", "Without spin–orbit coupling, the gap in r²SCAN+rVV10 of a compound of Pb, Bi or Po can be far wider than the real one, as it is in PbTe and Bi₂Te₃.", "With spin–orbit coupling a gap in r²SCAN+rVV10 is usually too narrow, so it needn't be nearer the real one than the gap without."], "caution": "Some of these results are doubtful; see the notes after them.", "values": {"refractive_index_at_long_wavelengths": 2.95, "electronic_permittivity": 8.68, "refractive_index_at_589_nm": 3.58, "refractive_index_at_589_nm_by_polarisation": {"across c": 3.59, "along c": 3.54}, "birefringence_at_long_wavelengths": 0.004, "birefringence_at_589_nm": 0.049, "abbe_number": null, "onset_of_direct_absorption_at_1_per_μm_eV": 1.8, "onset_above_band_gap_eV": 0.88, "onset_of_direct_absorption_at_10_per_μm_eV": 2.47, "direct_absorption_at_589_nm_per_μm": 3.3, "efficiency_of_an_ideal_solar_cell_0.5_μm_thick_by_direct_absorption_percent": 12.5}, "structure": {"cell": {"a": 4.75, "c": 11.461}, "sites": [["Cs", "1a", 0, 0, 0], ["Mg", "4i", 0, 0.5, 0.337], ["Bi", "1b", 0, 0, 0.5], ["Sb", "2h", 0.5, 0.5, 0.2042]], "relaxed_in": "r²SCAN+rVV10", "starting_structure": "a calculated one from the Alexandria database"}, "ground_state": {"method": "r²SCAN+rVV10", "program": "dft", "energy_above_hull_meV_per_atom": 16, "magnetic_order": "none"}, "notes_on_the_results": {"notes": ["Every transition is moved up by 0.16 eV, which without the coupling would make the least direct gap 1.57 eV, as in HSE06. The coupling narrows r²SCAN's least direct gap by 0.27 eV, to 1.14 eV, which the shift makes 1.30 eV. It narrows r²SCAN's band gap by 0.26 eV, and the same change turns the 1.17 eV in HSE06 into 0.92 eV.", "Direct absorption that is under 1 per μm, but can still matter in a thick piece, begins at the least direct gap of 1.30 eV.", "The polarisations' onsets lie close together: their spread, from where one reaches 1 per μm to where all do, is 0.02 eV.", "Up to 8 eV, the mean ε₂, smoothed by 0.1 eV, has a peak of 21 at 3.7 eV.", "Light of 589 nm lies above the direct gap, so the index there is the real part of a complex one, which we haven't tested and which can change fast with the wavelength. The mean index rises by 0.5320 from 656 to 486 nm, for an Abbe number of 4.8, which doesn't count, since the crystal absorbs at or near those wavelengths.", "Sunlight (AM1.5G) offers 52.1 mA/cm² above the band gap of 0.92 eV, of which a film 500 nm thick on a mirror, with no reflection at its front, absorbs 22.4 by direct transitions. With only the radiative loss of a perfect absorber with that gap, a film's efficiency would be 12.5%. With so indirect a gap a real film also absorbs with a phonon's help, as silicon does, and could be far more efficient.", "Without the coupling, by the same functional and shift, absorption would reach 1 per μm at 2.06 eV, which is 0.89 eV above its band gap of 1.17 eV; the spread between polarisations would be 0.12 eV; at 589 nm the absorption would be 1.3 per μm and the index 3.56; a film's efficiency would be 12.5%."]}, "run_times": {"this_property": ["r²SCAN single point, 2 runs (8 atoms): 8 s (32 k-points) and 10 s (144 k-points) on 4 vCPUs (Intel Xeon).", "r²SCAN single point with band energies, 4 runs (8 atoms, 32 k-points): from 9 s (bands at 13 k-points) to 27 s (bands at 46 k-points) on 4 vCPUs (Intel Xeon), summing to 57 s.", "HSE06 single point with band energies (8 atoms, 64 k-points, bands at 2 k-points): 28 s on 16 vCPUs (Intel Xeon).", "r²SCAN+SOC single point with band energies (8 atoms, 32 k-points, with a search for the band edges over many further k-points): 9 s on 16 vCPUs (Intel Xeon).", "r²SCAN+SOC single point with independent-particle optics (8 atoms, 147 k-points, 9,408-point k-mesh for the optics, 186 bands): 8.8 min on 16 vCPUs (AMD EPYC).", "r²SCAN single point with independent-particle optics (8 atoms, 147 k-points, 9,408-point k-mesh for the optics, 93 bands): 89 s on 16 vCPUs (Intel Xeon).", "r²SCAN single point with independent-particle optics (8 atoms, 72 k-points, 93 bands, k·p interpolation between the k-points): 44 s on 4 vCPUs (Intel Xeon).", "Together these used 3.0 vCPU-hours."]}}